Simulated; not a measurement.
{"formula": "Be5Te3Se2", "space_group": "I-4m2", "property": "point defect", "of": {"defect": "interstitial H"}, "method": {"name": "HSE06 supercell at one k-point, with the atoms held where r²SCAN left them after a search in PBEsol, and corrected for its size", "program": "VASP 6.6.1, with our DFT code for the band gap and the permittivities, and pydefect 0.10.1 for the correction", "known_error": "Hydrogen's levels were 0.09 eV from measured ones on average in eight semiconductors."}, "notes": ["Charges from +1 to −1 were calculated, in a supercell of 90 atoms whose images lie 11.6 Å apart. There, at one mean-value k-point, away from Γ, VASP relaxed eleven defect structures with PBEsol, and then, with r²SCAN, the best at each charge that the defect held. A relaxation stops, often at its first step in the second functional, once it is predicted to gain under 4 meV more in the first or 8 meV in the second, and that gain is counted. One that runs out of steps may have up to 50 meV left. The size correction (after Kumagai and Oba) uses a static permittivity of 8.0 to 8.2 by axis.", "Only its likeliest places were calculated, so a lower one may have been missed. Only the nearest neighbours are listed, so longer bonds may be left out.", "The remaining notes are on the crystal's structure and ground state.", "The gap in r²SCAN is typically 20 to 30% too narrow, by our tests.", "With spin–orbit coupling a gap in r²SCAN is usually too narrow, so it needn't be nearer the real one than the gap without."], "caution": "Some of these results are doubtful; see the notes after them.", "values": {"host_band_gap_eV": 2.66, "stable_charges": [1, -1], "transition_levels": [{"charges": "+1/-1", "above_valence_band_eV": 0.89, "below_conduction_band_eV": 1.77}]}, "structure": {"cell": {"a": 3.871, "c": 27.197}, "sites": [["Be", "2a", 0, 0, 0], ["Be", "4e", 0, 0, 0.1968], ["Be", "4e", 0, 0, 0.4098], ["Te", "2c", 0, 0.5, 0.25], ["Te", "4f", 0, 0.5, 0.6437], ["Se", "4f", 0, 0.5, 0.0451]], "relaxed_in": "r²SCAN", "starting_structure": "a calculated one, made by putting other elements into a structure from the Materials Project or the Crystallography Open Database and relaxing it with the learned potential PET-OMat"}, "ground_state": {"method": "r²SCAN", "program": "our DFT code", "energy_above_hull_meV_per_atom": 34, "magnetic_order": "none"}, "notes_on_the_results": {"notes": ["VASP then ran HSE06 on four of the defect's structures and on the perfect cell, with the atoms held. Those are the states that were stable in r²SCAN or might become so, and the hybrid hasn't tested any other charge. The valence-band top is the perfect cell's highest level, moved by r²SCAN's step from its k-point to the true top, and the gap of 2.7 eV is HSE06's by our DFT code. These values leave out spin–orbit coupling, which narrows the ground state's gap by 0.27 eV.", "As the Fermi level rises through the gap, the defect's charge goes from +1 to −1. (+1/−1) lies 0.89 eV above the valence-band top and 1.77 eV below the conduction-band bottom. It takes more than one electron at once (negative U), and there the charge 0 lies 0.50 eV higher.", "Counting from the valence-band top, the study from r²SCAN's energies, in the same gap, has (+1/−1) at 0.87 eV.", "At a charge of +1, it has 1 Se at 1.51 Å, and one Be atom has moved 0.8 Å away from it. At a charge of −1, it has 2 Be at 1.40 to 1.49 Å, and one Be atom has moved 0.9 Å towards it.", "HSE06 often makes so wide a gap too narrow, by a few tenths of an eV or, in the widest, by over 2 eV, so levels may lie further from one edge or both than is given, and one just inside the true gap may be missed."]}, "run_times": {"this_property": ["Our DFT code, r²SCAN single point (10 atoms, 49 k-points): 9 s on 4 vCPUs (AMD EPYC).", "Our DFT code, HSE06 single point with band energies (10 atoms, 49 k-points, bands at 3 k-points): 67 s on 16 vCPUs (AMD EPYC).", "Our DFT code, r²SCAN single point with band energies (10 atoms, 144 k-points, bands at 4 k-points): 11 s on 4 vCPUs (AMD EPYC).", "Our DFT code, r²SCAN DFPT Γ-point phonons, permittivity and Born charges with their ground state (10 atoms, 81 k-points, further k-points of its own for the field's response): 34 s on 16 vCPUs (AMD EPYC).", "pydefect, finite-size charge corrections, 20 runs: 2 to 6 s each on 4 vCPUs (AMD EPYC), summing to 60 s.", "Its runs, timed or not, include those on the perfect crystal, and the semilocal search for the defect's structures."]}}